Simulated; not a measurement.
{"formula": "Y6Fe2Sb", "space_group": "Immm", "property": "orbital make-up of the electronic states", "method": {"name": "r²SCAN, with Löwdin's projections of the states", "program": "our DFT code", "known_error": "In our tests on 61 crystals, our DFT code and VASP agreed within 0.05 eV on a centre and 1 point on a share nine times in ten, but another choice of orbitals often changes a share by 10 to 60% of itself, and typically moves a centre by 0.1 eV, or by 0.3 for an early metal's d and 0.7 for a metal's p."}, "notes": ["Our DFT code projects the states on free atoms' orbitals, made orthogonal by Löwdin's method, and our own script averages over energy, so counts and shares are approximate.", "A shell's centre is the mean energy of the middle 80% of its filled states, over all its element's atoms, and its marks are the means around their 10% and 90% points. Its count includes its share of the bonds, so a formally empty shell has one too.", "Energies are from the Fermi level, and states are counted down to −12 eV, or −17 for Y 4d, Sb 5s and Sb 5p. A shell may have gaps between its marks, so its centre is a mean and needn't be a level. Weight in a distant band can pull a mark far out, and the centre too.", "Densities of states are of both spins, and are converged to about 5%, except beside narrow peaks and in dips. Those at the Fermi level are averaged over about 0.1 eV, so beside a steep edge they take in its tail.", "The rest of the states lies in shells that aren't named, such as most elements' outer s, or in no orbital, as between the atoms. Most metals' empty p shells aren't projected on, so their neighbours' counts and shares take in part of that weight.", "The d shell of Y is wide enough to take in part of the neighbours' states, so its weight in the filled states and at the Fermi level can be too high.", "These states are calculated without spin–orbit coupling, which would split Sb 5p.", "The remaining notes are on the crystal's structure and ground state.", "r²SCAN puts the magnetic metals Cr, Fe and Co too low in energy beside many of their compounds, so one that has been made can seem unstable, most of all where that element is among its competing phases.", "r²SCAN can give a metal moments that are too large, or that the real one lacks, and can choose the wrong order."], "structure": {"cell": {"a": 9.74, "b": 9.651, "c": 10.147}, "sites": [["Y", "8l", 0, 0.1998, 0.1848], ["Y", "8m", 0.2875, 0, 0.2304], ["Y", "8n", 0.3156, 0.2832, 0], ["Fe", "4e", 0.1149, 0, 0], ["Fe", "4i", 0, 0, 0.3919], ["Sb", "2b", 0, 0.5, 0.5], ["Sb", "2d", 0.5, 0, 0.5]], "relaxed_in": "r²SCAN", "starting_structure": "a calculated one from the Alexandria database"}, "values": {"filled_shells": {"Y 4d": {"electrons_per_atom": 2.1, "centre_eV": -1.51, "lower_mark_eV": -3.6, "upper_mark_eV": -0.3}, "Fe 3d": {"electrons_per_atom": 6.8, "centre_eV": -2.24, "lower_mark_eV": -3.5, "upper_mark_eV": -0.7}, "Sb 5s": {"electrons_per_atom": 1.5, "centre_eV": -9.93, "lower_mark_eV": -10.1, "upper_mark_eV": -8.5}, "Sb 5p": {"electrons_per_atom": 3.8, "centre_eV": -3.26, "lower_mark_eV": -4.3, "upper_mark_eV": -1.7}}, "states_at_the_fermi_level_per_eV_per_atom": 0.62, "mean_states_per_eV_per_atom_in_ranges_from_the_fermi_level": {"−1.5 to 0 eV": 0.93, "−0.3 to 0 eV": 0.77, "0 to 0.3 eV": 0.64, "0 to 1.5 eV": 1.25}, "shares_at_the_fermi_level_percent": {"Y 4d": 66, "Fe 3d": 18, "Sb 5p": 2, "the rest": 14}, "states_at_the_fermi_level_per_eV_per_atom_of_its_element": {"Y 4d": 0.61, "Fe 3d": 0.5, "Sb 5s": 0.019, "Sb 5p": 0.1}}, "ground_state": {"method": "r²SCAN", "program": "our DFT code", "energy_above_hull_meV_per_atom": 100, "magnetic_order": "ferromagnetic"}, "notes_on_the_results": {"notes": ["Within 1.5 eV of the Fermi level the density of states, per eV and atom and averaged over about 0.1 eV, is highest (1.56) at +1.10 eV. Within 1.5 eV of the Fermi level it is lowest (0.53) at +0.10 eV."]}, "run_times": {"this_property": ["Our DFT code, r²SCAN single point with density of states (18 atoms, 5×5×5 k-mesh, 10×10×10 k-mesh for the density of states, spin-polarised): 4.3 min on 16 vCPUs (Intel Xeon)."]}}